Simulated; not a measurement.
{"formula": "Cu6GeWS8", "space_group": "P6_3mc", "property": "surface energy and band edges", "of": {"face": "(1 0 -1 0)", "termination": "half a plane of Cu4S4, with CuWS2 at 1.11 Å beneath it as cut"}, "method": {"name": "r²SCAN on a slab, with HSE06 for the band edges that are marked so", "program": "dft", "known_error": "In our tests on ten faces, ionisation energies were on average 0.4 eV off in HSE06 and 0.8 in r²SCAN, and up to 1.1 and 1.7 too low (MgO), and seven faces' affinities 0.3 and 0.4 eV off on average, and up to 0.9 and 1.2; the surface energy is untested."}, "notes": ["The cut leaves half of one plane on each side, and a face that ends in a whole plane can have very different values.", "The slab is bare and stoichiometric. A learned potential (PET-OMat) chose its cut and starting positions, from which r²SCAN relaxed it, with its middle held. A reconstruction may have been missed.", "The values leave out spin–orbit coupling.", "The remaining notes are on the crystal's structure and ground state.", "r²SCAN puts Cu's and Ag's filled d levels too high, so such a compound's gap is typically 0.6 to 1.1 eV too narrow, and can close."], "values": {"surface_energy_J_per_m2": 0.43, "ionisation_energy_eV": 4.84, "electron_affinity_eV": 3.65, "ionisation_energy_hse06_eV": 5.36, "electron_affinity_hse06_eV": 3.28, "gap_at_face_eV": 1.19, "tensile_surface_stress_averaged_over_directions_N_per_m": -0.4, "outer_atoms_move_out_from_slab_middle_A": {"S": 0.06, "Cu": -0.42}}, "structure": {"cell": {"a": 7.516, "c": 12.354}, "sites": [["Cu", "6c", 0.1615, 0.8385, 0], ["Cu", "6c", 0.4968, 0.5032, 0.2487], ["Ge", "2a", 0, 0, 0.2471], ["W", "2b", "1/3", "2/3", 0.8762], ["S", "2a", 0, 0, 0.429], ["S", "2b", "1/3", "2/3", 0.6938], ["S", "6c", 0.164, 0.836, 0.1851], ["S", "6c", 0.4969, 0.5031, 0.9363]], "relaxed_in": "r²SCAN", "starting_structure": "a measured one from the Crystallography Open Database", "slab": {"atoms": 96, "thickness_A": 19.5, "surface_cell": {"a": 7.52, "b": 12.35, "gamma": 90.0}}}, "ground_state": {"method": "r²SCAN", "program": "dft", "energy_above_hull_meV_per_atom": 0, "magnetic_order": "none"}, "notes_on_the_results": {"notes": ["The cut breaks 8.6 Cu–S (2.31 to 2.32 Å) bonds per nm², besides 2.2 Cu–W (2.71 Å) contacts, for the two new faces together."]}, "run_times": {"this_property": ["The learned potential PET-OMat, first guess at the structure, which DFT may not use (32 atoms): 10 s on 4 vCPUs (Intel Xeon).", "The learned potential PET-OMat, screening and relaxations of candidate slabs, 7 runs: from 11 s (at most 128 atoms) to 12 min (at most 128 atoms, 10 faces) on 16 vCPUs, summing to 26 min.", "r²SCAN relaxation in a fixed cell, 5 runs (cell with vacuum): from 33 s (64 atoms, 6 k-points, 5 steps) to 3.5 min (96 atoms, 9 k-points, 6 steps) on 16 vCPUs, summing to 8.8 min.", "r²SCAN single point (160 atoms, 4 k-points, cell with vacuum): 8 s on one H100 GPU.", "r²SCAN single point, 9 runs: from 15 s (32 atoms, 18 k-points) to 3.5 min (32 atoms, 384 k-points) on 4 vCPUs, summing to 13 min.", "r²SCAN single point, 11 runs: from 19 s (64 atoms, 6 k-points, cell with vacuum) to 9.6 min (96 atoms, 32 k-points, cell with vacuum) on 16 vCPUs, summing to 29 min.", "r²SCAN single point (192 atoms, 16 k-points, cell with vacuum): 12 min on 32 vCPUs (Intel Xeon).", "r²SCAN single point with band energies, 2 runs (96 atoms, cell with vacuum): 2.2 min (6 k-points, bands at 14 k-points) and 2.5 min (8 k-points, bands at 15 k-points) on 16 vCPUs (AMD EPYC).", "r²SCAN single point with band energies, 2 runs (32 atoms, bands at 1 k-point): 23 s (18 k-points) and 34 s (48 k-points) on 4 vCPUs (Intel Xeon).", "HSE06 single point with band energies (32 atoms, 48 k-points, bands at 1 k-point): 5.6 min on 32 vCPUs (Intel Xeon).", "HSE06 single point, 2 runs (64 atoms, cell with vacuum): 49 s (2 k-points) and 5.1 min (9 k-points) on 16 vCPUs (AMD EPYC).", "Together these used 30 vCPU-hours and 8 s of an H100.", "These runs were for 5 cuts of its faces together."]}}